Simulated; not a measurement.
{"formula": "SnSe2", "space_group": "R-3m", "property": "surface energy and band edges", "of": {"face": "(0 0 0 1)", "termination": "Se, with Sn at 1.57 Å beneath it as cut"}, "method": {"name": "r²SCAN+rVV10 on a slab, with HSE06 for the band edges that are marked so", "program": "dft", "known_error": "In our tests on ten faces, ionisation energies were on average 0.4 eV off in HSE06 and 0.8 in r²SCAN, and up to 1.1 and 1.7 too low (MgO), and seven faces' affinities 0.3 and 0.4 eV off on average, and up to 0.9 and 1.2; the surface energy is untested."}, "notes": ["Layers, chains or molecules can stay where the learned potential left them, with forces under the limit, so the outer atoms' moves are unsure.", "The cut breaks no bond between nearest neighbours.", "The slab is bare and stoichiometric. A learned potential (PET-OMat) chose its cut and starting positions, from which r²SCAN+rVV10 relaxed it, with its middle held. A reconstruction may have been missed.", "The values leave out spin–orbit coupling."], "caution": "The crystal's structure or ground state is in some doubt; see the notes after the results.", "structure": {"cell": {"a": 3.824, "c": 19.029}, "sites": [["Sn", "3a", 0, 0, 0], ["Se", "6c", 0, 0, 0.2506]], "relaxed_in": "r²SCAN+rVV10", "starting_structure": "a calculated one from the Alexandria database", "slab": {"atoms": 9, "thickness_A": 19.0, "surface_cell": {"a": 3.82, "b": 3.82, "gamma": 60.0}}}, "values": {"surface_energy_J_per_m2": 0.13, "cleavage_energy_meV_per_A2": 16.8, "ionisation_energy_eV": 6.25, "electron_affinity_eV": 5.7, "ionisation_energy_hse06_eV": 6.48, "electron_affinity_hse06_eV": 5.52, "gap_at_face_eV": 0.55, "tensile_surface_stress_averaged_over_directions_N_per_m": 0.1, "outer_atoms_move_out_from_slab_middle_A": {"Se": 0.0}}, "measured": ["Measured on SnSe2 (P-3m1): electron affinity 5.18 eV (n-type)."], "ground_state": {"method": "r²SCAN+rVV10", "program": "dft", "energy_above_hull_meV_per_atom": 6, "magnetic_order": "none"}, "notes_on_the_results": {"notes": ["The remaining notes are on the crystal's structure and ground state.", "The crystal's relaxation began in space group C2/m with 3 atoms in the primitive cell, and ended within 0.03 Å of the higher symmetry of space group R-3m.", "The crystal lies 6 meV per atom above another structure of this formula, a measured one (COD 1548807) in space group P-3m1.", "At its size, the gap in r²SCAN+rVV10 is typically 20 to 40% too narrow, by our tests, and can be under half the real one."]}, "run_times": {"this_property": ["The learned potential PET-OMat, first guess at the structure, which DFT may not use (3 atoms): 12 s on 4 vCPUs (AMD EPYC).", "The learned potential PET-OMat, screening and relaxations of candidate slabs, 3 runs (at most 128 atoms): from 24 s (1 face) to 88 s (12 faces) on 16 vCPUs, summing to 2.3 min.", "r²SCAN+rVV10 relaxation in a fixed cell, 2 runs (36 k-points, cell with vacuum, 2 steps): 10 s (6 atoms) and 13 s (9 atoms) on 4 vCPUs (AMD EPYC).", "r²SCAN+rVV10 relaxation in a fixed cell, 4 runs (18 k-points, cell with vacuum): from 41 s (33 atoms, 4 steps) to 64 s (24 atoms, 10 steps) on 16 vCPUs (AMD EPYC), summing to 3.3 min.", "r²SCAN+rVV10 single point, 7 runs: from 6 s (6 atoms, 25 k-points, cell with vacuum) to 35 s (24 atoms, 10 k-points, cell with vacuum) on 4 vCPUs (AMD EPYC), summing to 92 s.", "r²SCAN+rVV10 single point, 5 runs (cell with vacuum): from 17 s (24 atoms, 24 k-points) to 41 s (33 atoms, 24 k-points) on 16 vCPUs (AMD EPYC), summing to 2.1 min.", "r²SCAN+rVV10 single point with band energies, 3 runs: from 6 s (3 atoms, 196 k-points, bands at 1 k-point) to 17 s (9 atoms, 64 k-points, bands at 16 k-points, cell with vacuum) on 4 vCPUs (AMD EPYC), summing to 29 s.", "r²SCAN+rVV10 single point with band energies, 2 runs (33 atoms, 24 k-points, cell with vacuum): 44 s (bands at 21 k-points) and 59 s (bands at 24 k-points) on 16 vCPUs (AMD EPYC).", "HSE06 single point with band energies (3 atoms, 196 k-points, bands at 3 k-points): 11 s on 16 vCPUs (AMD EPYC).", "HSE06 single point, 3 runs (cell with vacuum): from 9 s (6 atoms, 25 k-points) to 86 s (24 atoms, 10 k-points) on 16 vCPUs (AMD EPYC), summing to 2.9 min.", "Together these used 3.5 vCPU-hours.", "These runs were for 3 cuts of its faces together."]}}